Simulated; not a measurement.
{"formula": "La2YMgN", "space_group": "P4/mmm", "property": "relaxed structure and formation energy", "method": {"name": "r²SCAN+rVV10", "program": "dft"}, "notes": ["A learned potential took the relaxation's first steps, and DFT finished it. No distortion of lower symmetry was looked for, except any that an order of spins or orbitals brings, so the crystal may be unstable against one.", "The hull is built from a list of measured and predicted phases of these elements, in the same method. Most of those were relaxed by a learned potential and then loosely by DFT, which in a few left the potential's cell as it was.", "In our tests the cohesive energies of 22 transition metals missed by 0.4 eV per atom on average, and a compound carries its elements' errors in proportion.", "The states at the Fermi level are averaged over about 0.1 eV.", "Our list of phases has no other structure of this formula, so none was compared."], "structure": {"cell": {"a": 5.226, "c": 4.77}, "sites": [["La", "2e", 0, 0.5, 0.5], ["Y", "1a", 0, 0, 0], ["Mg", "1c", 0.5, 0.5, 0], ["N", "1b", 0, 0, 0.5]], "relaxed_in": "r²SCAN+rVV10", "before_relaxation": {"source": "a calculated one from the Alexandria database", "space_group": "P4/mmm", "cell": {"a": 5.243, "c": 4.788}, "sites": [["La", "2e", 0, 0.5, 0.5], ["Y", "1a", 0, 0, 0], ["Mg", "1c", 0.5, 0.5, 0], ["N", "1b", 0, 0, 0.5]]}}, "values": {"formation_energy_eV_per_atom": -0.755, "energy_above_hull_meV_per_atom": 108, "cohesive_energy_eV_per_atom": 4.64, "band_gap_eV": 0.0, "states_at_fermi_level_per_eV_per_atom": 0.83, "unenhanced_sommerfeld_coefficient_mJ_per_K2_per_mol_of_atoms": 1.96, "density_g_per_cm3": 5.16, "volume_Å3_per_atom": 26.06, "magnetic_order": "none", "dimensions_of_bonding": 3, "is_polar": false, "nearest_neighbours_Å": {"Y–N": 2.38, "La–N": 2.61, "La–Mg": 3.54}, "neighbours": {"La": "2 N at 2.61 Å (180° apart), 4 Y at 3.54 Å, 4 Mg at 3.54 Å and 4 La at 3.70 Å", "Y": "2 N at 2.38 Å (180° apart), 8 La at 3.54 Å and 4 Mg at 3.70 Å", "Mg": "8 La at 3.54 Å and 4 Y at 3.70 Å [cuboctahedron]", "N": "2 Y at 2.38 Å and 4 La at 2.61 Å [NY₂La₄ octahedron]"}, "lowest_mixture_of_other_formulas": [{"formula": "La4Mg", "space_group": "I4/mmm", "share_of_atoms": 0.429, "formation_energy_eV_per_atom": -0.056, "structure_is_from": "the Materials Project"}, {"formula": "YN", "space_group": "Fm-3m", "share_of_atoms": 0.4, "formation_energy_eV_per_atom": -2.035, "structure_is_from": "the Materials Project"}, {"formula": "LaMg2", "space_group": "Fd-3m", "share_of_atoms": 0.171, "formation_energy_eV_per_atom": -0.142, "structure_is_from": "the Materials Project"}], "energy_above_that_mixture_meV_per_atom": 108}, "notes_on_the_results": {"notes": ["The formation energy is relative to double hcp La, hcp Y (ferromagnetic in r²SCAN+rVV10, unlike the real metal; the moments lower that metal by about 40 meV per Y atom), hcp Mg and N₂ molecules.", "Weak moments appear on a coarse mesh of k-points, but not on the finest."], "on_the_method": {"known_error": "On compounds with a large volume per atom in our tests, it missed measured formation enthalpies by 0.06 eV per atom and volumes by 1.7% on average. Its competing phases and elements may have used any of our builds. Put on one zero, their energies agreed within 0.13 meV per atom in nine of ten, but about one magnetic run in fifty ended in another state."}}, "run_times": {"relaxation_and_ground_state": ["The learned potential PET-MAD, first guess at the structure, which DFT may not use (5 atoms): 11 s on 4 vCPUs (AMD EPYC).", "r²SCAN+rVV10 single point, 12 runs: from 7 s (5 atoms, 250 k-points, light settings) to 33 s (5 atoms, 686 k-points, spin-polarised) on 4 vCPUs (Intel Xeon), summing to 3.6 min.", "r²SCAN+rVV10 single point (10 atoms, 5×5×5 k-mesh, spin-polarised, light settings): 5 s on 16 vCPUs (AMD EPYC).", "r²SCAN+rVV10 relaxation (5 atoms, 288 k-points, spin-polarised, 5 steps): 15 s on 16 vCPUs (Intel Xeon).", "r²SCAN+rVV10 single point with band energies (5 atoms, 360 k-points, bands at 174 k-points): 18 s on 4 vCPUs (Intel Xeon).", "Together these used 22 vCPU-minutes."]}}